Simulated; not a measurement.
{"molecule": "VOF2", "what": "The cross section and rate for the ionisation of difluorooxovanadium by electrons, with its polarisability, in the gas", "formula": "F2OV", "about": "Each species is calculated as one molecule in vacuum, in its lowest form found. Molecules are chosen to fill series, and some have never been made.", "series": ["The ions of MOF2, in the gas", "The ions of V(O)X2, in the gas", "The ions of VOFₙ, in the gas"], "method": {"structure": "The lowest form found of the neutral, a doublet, from starts that the learned potential OrbMol-v2 proposed. It was relaxed in ωB97X-D3(BJ), in PySCF.", "cross_section": "The binary-encounter-Bethe (BEB) model of Kim and Rudd (Phys. Rev. A 50, 3954), a formula with no fitted constant, on the binding and kinetic energies of Hartree–Fock orbitals from PySCF 2.15.1. Those are in def2-TZVP. The level with the largest share (91%) of the orbital that ωB97X-D3(BJ)'s ion lacks is moved to ωB97M-V's vertical ionisation energy, as is any that lies above that, and the others keep Hartree–Fock's energies, which are often too deep. The rates depend strongly on those levels, so they're rougher than the peak. It's the total over all the ions that a collision gives, but leaves out excitation followed by autoionisation. Orbitals of like energies are listed together. Atoms beyond Ne have that basis uncontracted, and SBKJC core potentials, after Huo and Kim (Chem. Phys. Lett. 319, 576). Ionisation from those cores is left out.", "on_G₀W₀'s_levels": "The same sum, on ωB97X-D3(BJ)'s orbitals in that basis, with their binding energies from PySCF's G₀W₀ (density-fitted, by analytic continuation), and with no level moved. Each estimates a band of the photoelectron spectrum, without spin–orbit coupling, though beyond about 20 eV a real band often breaks up into satellites. Levels that DFT puts deeper than 40 eV only keep DFT's energies, and are marked so. A level's make-up is Löwdin's, in the free atoms' orbitals. Each spin has levels of its own, which only roughly stand for the ion's multiplets.", "dipole_and_polarisability": "ωB97M-V without its VV10 term, in PySCF, with all electrons in x2c-TZVPPall and diffuse functions. The polarisability is the electronic part alone, from the dipole in small static fields."}, "checks_against_measurements": ["On 1 measured peak cross section of a transition metal's compound, BEB on Hartree–Fock's levels is off by 0.30 Å² (2.0%), but that is too few to judge. BEB on G₀W₀'s levels is off by 9.7%.", "The rates, and the cross sections away from the peak, aren't checked.", "On 23 measured first photoelectron bands of transition metals' compounds (mostly closed shells), G₀W₀ is off by a mean of 0.25 eV (2.6%) and at most 0.7 eV, which passes the limit of 5% that was set beforehand. Their deeper levels aren't checked.", "On 16 measured polarisabilities (of hydrides, halides, three metallocenes and OsO4), ωB97M-V is off by a mean of 0.31 Å³ (3.6%), which passes the limit of 6% that was set beforehand, as do its trends. It had no case like this one, so this counts as unchecked."], "doubts": ["Some of these results are doubtful; see the notes after them."], "vertical_ionisation_energy_eV": {"ωB97M-V": 10.92, "PBE0-D3(BJ)": 10.84, "r²SCAN-D4": 10.39, "B2GP-PLYP-D3(BJ)": 10.08, "CCSD(T)": 10.54}, "Hartree–Fock_orbitals_[binding_eV,kinetic_eV,electrons]": [[14.2, 108.6, 1, "moved to the ionisation energy"], [14.8, 104.3, 1], [15.1, 66.0, 1], [16.0, 85.2, 1], [16.4, 73.6, 1], [16.9, 81.6, 2], [17.3, 81.0, 5], [17.8, 77.9, 2], [18.4, 81.8, 3], [18.8, 65.8, 1], [19.3, 95.3, 1], [33.4, 85.0, 1], [37.1, 89.9, 1], [41.8, 107.1, 4], [55.3, 75.2, 1], [57.7, 72.7, 2], [61.2, 74.0, 2], [61.9, 75.0, 1], [89.7, 41.0, 1], [93.6, 41.1, 1], [561.6, 794.5, 2], [714.7, 1013.4, 4]], "BEB_cross_section_Å²": {"12 eV": 0.024, "15 eV": 0.0963, "20 eV": 0.734, "30 eV": 2.52, "50 eV": 4.46, "70 eV": 5.33, "100 eV": 5.81, "200 eV": 5.46, "500 eV": 3.68, "1000 eV": 2.36}, "its_peak": {"eV": 120, "Å²": 5.86}, "BEB_rate_coefficient_for_Maxwellian_electrons_m³_per_s": {"kT = 2 eV": {"value": 2.2e-17, "with_the_methods'_highest_and_lowest_ionisation_energies": [2.2e-17, 3.1e-17]}, "kT = 3 eV": {"value": 2.8e-16, "with_the_methods'_highest_and_lowest_ionisation_energies": [2.8e-16, 3.4e-16]}, "kT = 5 eV": {"value": 3e-15, "with_the_methods'_highest_and_lowest_ionisation_energies": [3e-15, 3.2e-15]}, "kT = 10 eV": {"value": 2.4e-14, "with_the_methods'_highest_and_lowest_ionisation_energies": [2.4e-14, 2.5e-14]}}, "on_G₀W₀'s_levels": {"G₀W₀_levels_[binding_eV,kinetic_eV,electrons,make-up]": [[10.9, 109.6, 1, "65% V 3d"], [13.5, 72.0, 2, "68% O 2p, 24% F 2p"], [14.1, 87.9, 2, "53% O 2p, 28% F 2p"], [14.2, 69.2, 2, "68% O 2p"], [15.4, 83.1, 4, "90% F 2p"], [15.8, 82.3, 4, "79% F 2p"], [16.6, 87.3, 4, "73% F 2p"], [29.4, 88.5, 2, "84% O 2s"], [36.4, 108.9, 4, "92% F 2s"], [51.0, 74.2, 2, "98% V 3p", "DFT's"], [52.4, 73.5, 4, "96% V 3p", "DFT's"], [79.4, 40.8, 2, "97% V 3s", "DFT's"], [524.4, 793.8, 2, "100% O 1s", "DFT's"], [673.9, 1012.9, 4, "100% F 1s", "DFT's"]], "BEB_cross_section_Å²": {"12 eV": 0.0241, "15 eV": 0.207, "20 eV": 1.43, "30 eV": 3.53, "50 eV": 5.71, "70 eV": 6.65, "100 eV": 7.09, "200 eV": 6.49, "500 eV": 4.3, "1000 eV": 2.74}, "its_peak": {"eV": 110, "Å²": 7.11}, "BEB_rate_coefficient_for_Maxwellian_electrons_m³_per_s": {"kT = 2 eV": 4e-17, "kT = 3 eV": 5.2e-16, "kT = 5 eV": 4.9e-15, "kT = 10 eV": 3.4e-14}, "agreement": "Its first level, at 10.91 eV, is within 1% of ωB97M-V's vertical ionisation energy. Its peak is 21% above that on Hartree–Fock's levels, and its rate at kT = 3 eV is 83% above theirs."}, "in_ωB97M-V": {"dipole_moment_D": 0.4, "mean_polarisability_Å³": 4.86}, "atoms_in_ωB97X-D3(BJ)_Å": "V 0.000 0.000 0.000; O -0.340 0.701 -1.342; F -1.255 -0.082 1.226; F 1.621 -0.644 0.202", "notes_on_the_results": {"doubts": ["ωB97M-V is 0.38 eV from CCSD(T) for the vertical ionisation energy, so the main value is unsure.", "CCSD(T) is unsure, since its triples move it by 0.84 eV for the vertical ionisation energy."]}, "run_times": ["ωB97X-D3(BJ) relaxations of a neutral species, with its vibrations, and its single points in four functionals and with spin–orbit coupling, and its ions at that structure, its Hartree–Fock orbitals and its dipole in small fields, in PySCF (4 atoms): 416 s on 4 vCPUs (AMD EPYC).", "ωB97X-D3(BJ) single points of a neutral and its cation, with the neutral's Hartree–Fock orbitals and G0W0 levels, in PySCF (4 atoms): 43 s on 4 vCPUs (AMD EPYC)."]}